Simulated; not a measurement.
{"formula": "Ba4PdAu2", "space_group": "C2/m", "property": "Mössbauer parameters", "of": {"nucleus": "197Au"}, "method": {"name": "r²SCAN", "program": "dft", "known_error": "Those of linear gold(I) were 11 to 38% too small, and those of square-planar gold(III) up to 1.9 mm/s off, most of all where the measured one is near zero."}, "notes": ["Spin–orbit coupling is left out, which can move the gradients at and beside Au. In our tests it moved some heavy elements' by next to nothing, and Bi's in Bi₂Se₃ by over half.", "Where the asymmetry is near 1, the signs and Vzz's axis say little.", "The line was fitted to shifts from −1.47 to +2.45 mm/s, so one outside that range may be further off."], "structure": {"cell": {"a": 17.163, "b": 4.687, "c": 8.069, "beta": 118.1}, "sites": [["Ba", "4i", 0.1254, 0, 0.4466], ["Ba", "4i", 0.3768, 0, 0.0318], ["Pd", "2a", 0, 0, 0], ["Au", "4i", 0.2566, 0, 0.2576]], "relaxed_in": "r²SCAN", "starting_structure": "a calculated one from the Alexandria database"}, "values": {"sites": {"Au": {"isomer_shift_mm_per_s": null, "quadrupole_splitting_mm_per_s": 0.04, "Vzz_1e21_V_per_m2": 0.36, "asymmetry": 0.88, "Vzz_axis": "at 90° to its shortest bond (to Ba)"}}}, "ground_state": {"method": "r²SCAN", "program": "dft", "energy_above_hull_meV_per_atom": 44, "magnetic_order": "none"}, "notes_on_the_results": {"notes": ["The parameters are for atoms at rest. Velocities are for the γ ray of 77.3 keV. The splitting has the sign of eQVzz, for the ground level's tabulated quadrupole moment Q of +547 mb (Stone, IAEA, INDC(NDS)-0833, 2021).", "At Au the isomer shift comes out as +8.63 mm/s.", "At Au, a coarser mesh of k-points changes the quadrupole splitting by 0.01 mm/s.", "By Löwdin's projections in the DFT code, Au's d orbitals hold 9.72 electrons, and dxy + dx²−y² − (dxz + dyz)/2 − dz² is 0.00, with z along the axis of Vzz. These counts move charge from anions to cations, so they compare only between sites with like neighbours, and to about 0.03 electron. A positive imbalance makes Vzz more positive, but uneven p orbitals, which aren't counted, often outweigh it.", "The isomer shift is against a source in Pt, from the density at the nucleus by a straight line that is fitted to the measured shifts of 12 sites. It misses those by nearly a fifth of their range, so the shift isn't given as a value."]}, "run_times": {"this_property": ["r²SCAN single point with electric field gradients (7 atoms, 1,500 k-points): 73 s on 16 vCPUs (Intel Xeon).", "r²SCAN single point with electric field gradients on a coarser k-mesh as a check (7 atoms, 768 k-points): 2.0 min on 4 vCPUs (Intel Xeon).", "r²SCAN single point (7 atoms, 324 k-points): 31 s on 16 vCPUs (Intel Xeon).", "Together these used 36 vCPU-minutes."]}}